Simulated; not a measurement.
{"formula": "MgHfCuIn", "space_group": "P4mm", "property": "magnetic ground state among collinear orders", "method": {"name": "r²SCAN", "program": "dft", "known_error": "On metals with no moment on V to Ni or in an f shell in our tests, it told rightly whether a magnet has a net moment or is an antiferromagnet in 4 of 7, gave moments to 7 of 18 that have no magnetic order, and made weak magnets' moments several times too large. Its competing phases and elements may have used any of our builds. Put on one zero, their energies agreed within 0.13 meV per atom in nine of ten, but about one magnetic run in fifty ended in another state."}, "notes": ["The moments are spins alone, and a site's is that within a sphere whose radius is about 0.4 of its atom's shortest bond.", "The values with spin–orbit coupling rest on a further run, with no atom moved and the spins started along c. All the others leave it out."], "caution": "Some of these results are doubtful; see the notes after them.", "values": {"magnetic_order": "ferromagnetic", "kind_of_order_is_decided_in_this_method": false, "net_moment_μB_per_formula_unit": 0.28, "magnetisation_T": 0.043, "site_moments_μB": {"Hf": 0.13}, "spin_polarisation_at_fermi_level_percent": -21, "with_spin_orbit": {"net_spin_moment_μB_per_formula_unit": 0.26}, "without_it_on_the_same_k_points": {"net_spin_moment_μB_per_formula_unit": 0.28}}, "structure": {"cell": {"a": 3.123, "c": 7.719}, "sites": [["Mg", "1a", 0, 0, 0], ["Hf", "1a", 0, 0, 0.4219], ["Cu", "1b", 0.5, 0.5, 0.2071], ["In", "1b", 0.5, 0.5, 0.7105]], "relaxed_in": "r²SCAN", "starting_structure": "a calculated one from the Alexandria database"}, "ground_state": {"method": "r²SCAN", "program": "dft", "energy_above_hull_meV_per_atom": 74}, "notes_on_the_results": {"notes": ["The polarisation is averaged over about 0.1 eV, and is negative since it favours the minority spin.", "The magnetic order is undecided, since the lowest states are too close to rank with confidence. The values are for one of them. DFT often gives a metal weak moments that the real one lacks, so this one's may not be real.", "This is the lowest state found from seven collinear starts. With the two compared states relaxed and with the full k-points, the best other state, which has no moments, lies 1.3 meV per Hf higher."]}}